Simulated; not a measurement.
{"formula": "Cs2AmNb2O7", "space_group": "Cmcm", "property": "electric field gradients and quadrupole couplings", "method": {"name": "r²SCAN", "program": "dft", "known_error": "In our tests on 74 crystals, none a known magnet or with a U, 83 quadrupole couplings lay typically 10% from the measured ones, but small ones can be far off, and in four salts with nearly degenerate d orbitals Fe's Mössbauer splittings were mostly 1.6 to 3 times too large."}, "notes": ["The gradients are for atoms at rest. Vzz is the tensor's principal value of largest size. A coupling is the size of eQVzz/h, for the isotope's tabulated quadrupole moment Q (Stone, IAEA, INDC(NDS)-0833, 2021). A site's number counts its element's sites in the structure's order.", "Spin–orbit coupling is left out, which can move the gradients at and beside Am. In our tests it moved some heavy elements' by next to nothing, and Bi's in Bi₂Se₃ by over half.", "The gradients are those of the magnetic state, whose order, uneven filling of the orbitals or slight distortion can give a site a gradient or an asymmetry that the structure's symmetry forbids. Where it makes a site's atoms differ, the largest is given. An NQR line leaves out the hyperfine field of that order, which would split it.", "The remaining notes are on the crystal's structure and ground state.", "Nearly all the compounds of Am from which the hull is built are copies of like elements' compounds, so a missing competing phase is likelier than usual.", "A partly filled 5f shell has several states in r²SCAN, and a calculation can end in one that is up to 0.1 eV per atom above the lowest, with another gap and another ranking of the magnetic orders. In our tests against measurement, r²SCAN bound trivalent americium too weakly, by about 0.8 eV for each Am atom, and tetravalent by 0.4. So it can make americium divalent where it really isn't.", "The ground state's moments on americium are the spins alone, without the orbital moments that spin–orbit coupling brings. In trivalent americium, the usual kind, the orbital moment cancels the spin, so americium may really have no moment.", "r²SCAN puts the filled 5f levels of americium too high and the empty ones too low, which can close a gap.", "Without a U, r²SCAN can turn an insulating oxide or halide with moments into a metal.", "r²SCAN can give a metal moments that are too large, or that the real one lacks, and can choose the wrong order."], "caution": "Some of these results are doubtful; see the notes after them.", "values": {"sites": {"Cs": {"Vzz_1e21_V_per_m2": 7.98, "asymmetry": 0.15, "isotope": "133Cs", "quadrupole_coupling_size_MHz": 0.662, "highest_NQR_line_MHz": 0.142}, "Am": {"Vzz_1e21_V_per_m2": null}, "Nb": {"Vzz_1e21_V_per_m2": -7.94, "asymmetry": 0.1, "Vzz_axis": "towards a neighbouring O", "isotope": "93Nb", "quadrupole_coupling_size_MHz": 61.4, "highest_NQR_line_MHz": 10.2}, "O1": {"Vzz_1e21_V_per_m2": 0.36, "asymmetry": 0.29, "isotope": "17O", "quadrupole_coupling_size_MHz": 0.221, "highest_NQR_line_MHz": 0.065}, "O2": {"Vzz_1e21_V_per_m2": -2.44, "asymmetry": 0.51, "isotope": "17O", "quadrupole_coupling_size_MHz": 1.51, "highest_NQR_line_MHz": 0.434}, "O3": {"Vzz_1e21_V_per_m2": -2.05, "asymmetry": 0.59, "isotope": "17O", "quadrupole_coupling_size_MHz": 1.27, "highest_NQR_line_MHz": 0.359}, "O4": {"Vzz_1e21_V_per_m2": -2.46, "asymmetry": 0.06, "isotope": "17O", "quadrupole_coupling_size_MHz": 1.52, "highest_NQR_line_MHz": 0.457}}}, "structure": {"cell": {"a": 23.989, "b": 5.701, "c": 5.689}, "sites": [["Cs", "8g", 0.1905, 0.23, 0.25], ["Am", "4c", 0, 0.2414, 0.25], ["Nb", "8g", 0.0864, 0.7484, 0.25], ["O", "4c", 0, 0.8055, 0.25], ["O", "8e", 0.085, 0, 0], ["O", "8e", 0.4305, 0, 0], ["O", "8g", 0.1629, 0.7178, 0.25]], "relaxed_in": "r²SCAN", "starting_structure": "a guess, made by putting other elements into another crystal's structure, with its cell estimated from like compounds, by learned potentials and a fit to DFT's volumes"}, "ground_state": {"method": "r²SCAN", "program": "dft", "energy_above_hull_meV_per_atom": 0, "magnetic_order": "antiferromagnetic"}, "notes_on_the_results": {"notes": ["In 10²¹ V/m², Vzz comes out as −9.62 (asymmetry 0.71) at Am. That isn't given as a value, since the f shell may be partly filled, and this calculation can't be relied on for which of its orbitals are filled.", "Among the atoms of Nb, Vzz lies along 2 different directions.", "By Löwdin's projections, Nb's d orbitals hold 3.11 electrons, and dxy + dx²−y² − (dxz + dyz)/2 − dz² is 0.00, with z along the axis of Vzz. These counts move charge from anions to cations, so they compare only between sites with like neighbours, and to about 0.03 electron. A positive imbalance makes Vzz more positive, but uneven p orbitals, which aren't counted, often outweigh it.", "At Cs, O1, O2, O3 and O4, a coarser mesh of k-points may change the gradient by up to a quarter, or by 0.04 × 10²¹ V/m² where it is small.", "The remaining notes are on the crystal's structure and ground state.", "Spin–orbit coupling takes the ground state's density of states at the Fermi level from 0.25 to 0.50 per eV per atom. So large a change may come from a sharp peak, and is then unreliable."]}, "run_times": {"this_property": ["r²SCAN single point with electric field gradients, 2 runs (24 atoms, spin-polarised): 2.6 min (280 k-points) and 5.0 min (512 k-points) on 16 vCPUs (Intel Xeon).", "r²SCAN single point (24 atoms, 280 k-points, spin-polarised): 2.7 min on 16 vCPUs (Intel Xeon).", "Together these used 2.7 vCPU-hours."]}}